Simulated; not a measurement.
{"material": "amorphous Zn₆₄Al₃₁In₅ oxide", "nominal_atomic_percent": {"Al": 14.22, "In": 2.29, "O": 54.13, "Zn": 29.36}, "how_its_cells_were_made": "The learned potential PET-MAD-S 1.6 cooled 6 melts of about 97 atoms (starting temperature 2900 to 3500 K) at 64 to 77 K/ps, with its pressure corrected to DFT's, to 45% of their starting temperature, and then to 300 K in a few ps. VASP, in r²SCAN+rVV10 without spin, then relaxed each glass's atoms and volume at 0 K. Springs kept the hot anions from pairing. So fast a quench leaves more disorder than a real glass has, and the composition may really crystallise or unmix.", "cells": 6, "density": {"method": "The volume that VASP's r²SCAN+rVV10 gave after the learned potential's quench.", "known_error": "It was 4% from the measured density (root mean square) in 45 oxide glasses and dense films.", "g_per_cm3": 4.69}, "thermal_conductivity": {"method": "Calculated by the harmonic theory of Allen and Feldman, in r²SCAN+rVV10 without spin, by our plane-wave PAW DFT code. That relaxed each cell's atoms again at its volume, to 0.003 eV/Å, and found its force constants by perturbation theory, at 500 eV and Γ. They were interpolated to 4×4×4 wavevectors, with the long-ranged forces of the Born charges. A mode's diffusivity sums its couplings to the others by the heat flux, and we gave that sum's delta function a Gaussian's standard deviation of 1.1 to 1.2 meV, which is four spacings of the lower half of the modes. The modes have Bose–Einstein statistics, and the structure is frozen at every temperature. Anharmonicity, the long free paths of sound waves, any electrons' heat and a film's interfaces are left out.", "known_error": "It usually reads low, and it failed its check on films. For about 55 bulk oxide glasses at room temperature, it gave a median 0.8 of the measured value, and 0.65 to 1.1 for eight in ten. About a quarter of those were measured as diffusivities, which we multiplied by our own heat capacities. For 19 oxide and nitride films the median was 0.8 too, but that range was 0.5 to 1.6, and it predicted the changes between one laboratory's films no better than assuming none. In–Zn and In–Ga–Zn oxides read 0.45 to 0.75, and no oxide of Hf or Zr could be checked. Other temperatures are nearly unchecked, and the cold values can be much lower still, as Si₃N₄'s was at 100 K.", "numerical_tests": "In tests on three to fourteen oxide cells each, other k-points, a higher cutoff or HSE06 moved the value at 300 K by under 2%. Twice the atoms moved Al₂O₃'s by 2%, and SiO₂'s by −1 ± 8%. VASP's force constants, with our own sum, agreed within 3% in two cells.", "at_300_k_w_per_m_k": 0.746, "its_standard_error_over_the_cells": 0.01, "by_cell_at_300_k_w_per_m_k": {"1": 0.772, "2": 0.738, "3": 0.713, "4": 0.784, "5": 0.764, "6": 0.703}, "thermal_diffusivity_at_300_k_mm2_per_s": 0.292, "by_temperature_w_per_m_k": {"100 K": 0.414, "150 K": 0.547, "200 K": 0.637, "250 K": 0.701, "300 K": 0.746, "400 K": 0.801, "500 K": 0.833, "600 K": 0.851}}, "minimum_thermal_conductivity": {"method": "Cahill and Pohl's formula, for comparison, with the speeds of sound from Voigt's averages of VASP's r²SCAN+rVV10 elastic constants. For those a learned potential proposed how the ions follow a strain.", "known_error": "For about 75 oxides and nitrides, the value at 300 K was a median 1.0 times the measured one, and 0.7 to 1.6 for eight in ten. Such cells' Young's moduli average about a fifth under the measured ones, so the speeds are probably a tenth low.", "longitudinal_and_transverse_speeds_km_per_s": [5.67, 2.82], "at_300_k_w_per_m_k": 1.0, "at_high_temperature_w_per_m_k": 1.2}, "thermodynamics": {"method": "Our harmonic sums over the same r²SCAN+rVV10 modes of our DFT code, at constant volume.", "known_error": "They weren't checked against measurements. They leave out anharmonicity, expansion, the glass transition and the configurational entropy.", "heat_capacity_j_per_g_k": {"100 K": 0.237, "150 K": 0.345, "200 K": 0.431, "250 K": 0.496, "300 K": 0.545, "400 K": 0.608, "500 K": 0.645, "600 K": 0.667}, "vibrational_entropy_at_300_k_j_per_k_and_mole_of_atoms": 20.3, "zero_point_energy_mev_per_atom": 69.2}, "vibrations": {"method": "Our sums over the same harmonic r²SCAN+rVV10 modes and Allen–Feldman diffusivities of our DFT code, with the cells pooled. A participation ratio is 1 where all atoms share a mode's energy equally.", "known_error": "They weren't checked against measurements. In four cells of various glasses, VASP's wavenumbers agreed within about 5 cm⁻¹ (root mean square). So small a cell describes the lowest band poorly, and overstates a localised mode's participation ratio.", "columns": ["per cent of the modes", "their mean diffusivity in mm²/s", "per cent of the conductivity at 300 K", "their mean participation ratio at Γ", "per cent of the infrared intensity at Γ, by the Born charges of every cell"], "by_wavenumber_per_cm": {"0 to 50": [1.3, 0.937, 5.7, 0.13, 0.1], "50 to 100": [8.9, 0.42, 16.8, 0.25, 1.1], "100 to 150": [11.7, 0.375, 19.5, 0.3, 1.8], "150 to 200": [9.3, 0.349, 14.0, 0.36, 2.8], "200 to 250": [7.4, 0.289, 8.9, 0.39, 3.6], "250 to 300": [6.3, 0.247, 6.2, 0.38, 4.9], "300 to 350": [6.5, 0.234, 5.8, 0.37, 6.2], "350 to 400": [6.7, 0.22, 5.2, 0.34, 7.4], "400 to 450": [6.3, 0.219, 4.5, 0.32, 9.7], "450 to 500": [6.0, 0.217, 4.0, 0.28, 10.7], "500 to 550": [5.4, 0.187, 2.8, 0.22, 8.1], "550 to 600": [4.7, 0.155, 1.8, 0.18, 6.1], "600 to 650": [4.1, 0.14, 1.3, 0.18, 6.5], "650 to 700": [3.9, 0.136, 1.1, 0.15, 6.4], "700 to 750": [3.5, 0.135, 0.9, 0.13, 7.9], "750 to 800": [3.5, 0.147, 0.8, 0.12, 6.5], "800 to 850": [2.6, 0.152, 0.6, 0.09, 5.8], "850 to 900": [1.6, 0.1, 0.2, 0.05, 3.4], "900 to 950": [0.4, 0.056, 0.0, 0.03, 0.8], "950 to 1000": [0.1, 0.024, 0.0, 0.02, 0.4]}}, "dielectric_response": {"method": "Perturbation theory in r²SCAN+rVV10 by our DFT code, on a shifted 2×2×2 mesh, with the ions' part from the harmonic modes at Γ. One soft mode can dominate that part in a cell, so these are medians over every cell.", "known_error": "These weren't themselves checked against measurements. In 356 oxide cells both constants were a median 2% above those of a method in VASP, whose static constant erred by about 25% against measured oxides. That one was 1.6 to 1.8 times too high for five of nine films with much La or Zr, and only 0.4 to 0.6 of the four highest measured constants, those of Nb₂O₅, SrTa₂O₆, LaLuO₃ and a bismuth borate.", "electronic_dielectric_constant": 3.53, "static_dielectric_constant": 10.9, "mean_born_charges_e": {"Al": 2.67, "In": 3.12, "O": -1.94, "Zn": 2.05}}, "run_times": ["r²SCAN+rVV10 relaxation, perturbation theory with a field and Allen–Feldman sums in our DFT code, 6 runs (96 to 98 atoms): 416 to 518 s each on 16 vCPUs (AMD EPYC)."]}